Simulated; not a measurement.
{"formula": "NaNpPo2", "space_group": "R-3m", "property": "a calculation that gave no result", "of": {"calculation": "an absorption spectrum", "settings": {"gap": "HSE06", "wavelength": 589, "thickness": 500}}, "method": {"name": "an absorption spectrum, for the crystal as relaxed in r²SCAN+rVV10", "program": "dft"}, "notes": ["The remaining notes are on the crystal's structure and ground state.", "Three compounds that might be among its lowest competing phases, Np₅Po₃ (structure by analogy, space group P6_3/mcm, with 16 atoms in its primitive cell), Np₃Po₄ (structure by analogy, space group I-43d, with 14 atoms in its primitive cell) and Np₂Po₃ (structure by analogy, space group I-42d, with 40 atoms in its primitive cell), went uncalculated, so the energy above the hull may be too low.", "Nearly all the compounds of Po from which the hull is built are copies of like elements' compounds, so a missing competing phase is likelier than usual.", "A partly filled 5f shell has several states in r²SCAN, and a calculation can end in one that is up to 0.1 eV per atom above the lowest, with another gap and another ranking of the magnetic orders.", "The ground state's moments on neptunium are the spins alone, without the orbital moments that spin–orbit coupling brings. The real moments on neptunium, and their order, may be quite different, or they may vanish.", "The ground state leaves out spin–orbit coupling, which may narrow or close its gap.", "Without spin–orbit coupling, the gap in r²SCAN+rVV10 of a compound of Pb, Bi or Po can be far wider than the real one, as it is in PbTe and Bi₂Te₃.", "r²SCAN+rVV10 can choose the wrong magnetic order, or give one to a crystal that really has none."], "caution": "The crystal's structure or ground state is in some doubt; see the notes after the results.", "structure": {"cell": {"a": 4.631, "c": 22.58}, "sites": [["Na", "3a", 0, 0, 0], ["Np", "3b", 0, 0, 0.5], ["Po", "6c", 0, 0, 0.2479]], "relaxed_in": "r²SCAN+rVV10", "starting_structure": "a guess, made by putting other elements into another crystal's structure, with its cell estimated from like compounds, by learned potentials and a fit to DFT's volumes"}, "ground_state": {"method": "r²SCAN+rVV10", "program": "dft", "energy_above_hull_meV_per_atom": 0, "magnetic_order": "ferromagnetic", "kind_of_order_is_decided_in_this_method": false}, "notes_on_the_results": {"notes": ["The electrons settled in another state when the spectrum was calculated.", "The remaining notes are on the crystal's structure and ground state.", "The magnetic order is undecided, since the lowest states are too close to rank with confidence.", "The gap depends on the order: in r²SCAN+rVV10 and on the same k-points, another state, with opposed spins and no net moment, has a gap that is 0.39 eV wider."]}, "run_times": {"this_calculation": ["r²SCAN+rVV10 single point with independent-particle optics, stopped by an error (4 atoms, 2,048 k-points, 37 empty bands, spin-polarised): 71 s on 16 vCPUs (Intel Xeon).", "r²SCAN+rVV10 single point with independent-particle optics (4 atoms, 2,048 k-points, 1 k-point for the optics, 20 empty bands, spin-polarised): 82 s on 16 vCPUs (Intel Xeon).", "Together these used 41 vCPU-minutes."]}}